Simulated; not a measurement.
{"formula": "SiC", "crystal": "3C-SiC", "space_group": "F-43m", "property": "how much a point defect lowers the lattice thermal conductivity", "of": {"defect": "Ni between the atoms", "charge": 1, "unpaired_electrons": 1, "masses_amu": {"Ni": 58.7}, "1e20_per_cm3_as_percent_of_the_atoms": 0.1}, "series": ["Defects between the atoms in 3C-SiC, at a charge of +1, as scatterers of heat", "Ni between the atoms in 3C-SiC, at each charge, as a scatterer of heat", "Ni between the atoms in different crystals, at a charge of +1, as a scatterer of heat"], "method": {"programs": "VASP 6.6.1 for the forces, phono3py 4.13 for three-phonon scattering and the Boltzmann equation, FourPhonon 1.3 for four-phonon scattering, and our own scripts for the sum over the three lowest branches, isotope scattering (by Tamura's formula), relaxations, force constants and T-matrix", "steps": ["The defect's spin and starting structure were taken from a separate search of ours in VASP, among several structures. By that search's energies in r²SCAN, set against HSE06's band edges, this is its stable charge for Fermi levels from 0.18 to 0.68 eV above the valence-band top, in a gap of 2.23 eV.", "It was relaxed in r²SCAN in supercells of 64 and 216 sites, and from r²SCAN's structure in HSE06 and in PBEsol in 64, each at that method's own lattice constants, in a uniform background charge, with its spin held. Since one k-point can distort a defect in the small supercell, r²SCAN relaxed it there with 4 symmetric ones, and the force that one alone then leaves was taken out of the other two methods' relaxations. Its distances and stretching constants are given for the large supercell in r²SCAN, and for the small one in the other two. ", "In each of those, force constants were calculated for the guest and its first neighbours, and for any far-moved or spin-bearing atoms and their neighbours, by moves of ±0.02 Å, with symmetry used for equivalent atoms. HSE06 and PBEsol take the change from the small supercell to the large one from r²SCAN. Further out, to about 8 Å, the change in the force constants comes from the defect's strain and the pure crystal's third-order constants.", "Each phonon's rate of scattering is the T-matrix's, which holds to all orders for one defect in an endless crystal (after Mingo and others, 2010). It's averaged over the defect's orientations, multiplied by the concentration, and added to the phonon's other rates. A rate that is given for a frequency is a weighted mean over the phonons within about 12% of it, each scaled to it as the fourth power (or within about 20% and as the square, for the pure crystal's). So near a sharp resonance it can be far from the rate at that very frequency. Mass and bonds interfere, so their separate parts don't add up to the whole. A resonance here is a frequency at which one scattering channel's phase shift rises through an odd multiple of π/2, where that channel scatters as strongly as it can. It may be sharp or very broad, and is counted only if the shift goes on by at least 0.1π before it falls back. The shifts are found with the crystal's spectrum smoothed over about 0.2% of its highest frequency, so a resonance that needs a sharper feature of that spectrum, such as a flat band's edge, isn't counted. In 200 tests on coarser grids of frequencies and wavevectors, 96% gave the same result within 3%. In the others the lowest resonance moved by up to 60%, or was found on only one grid.", "The pure crystal was relaxed in each method, at 0 K and with no thermal expansion. HSE06's was relaxed in r²SCAN with the hybrid's change in the forces and stress added, as found in a supercell of 64 atoms.", "Its harmonic force constants come from moving each atom by ±0.02 Å, in r²SCAN in a supercell of 216 atoms. HSE06's and PBEsol's are those, plus the method's own difference from r²SCAN in 64 atoms. Each supercell has one k-point, away from Γ, and a cutoff of 420 eV. The dipoles' long-range part has VASP's Born charges in PBEsol, and the electronic permittivity in r²SCAN from our DFT code. It's multiplied by 1.02 in HSE06 and 0.92 in PBEsol, as fitted to their distant force constants.", "Its third- and fourth-order constants were fitted to the forces in small, randomly shaken supercells, in r²SCAN and in PBEsol. HSE06 has no fit of its own. It takes r²SCAN's, with the third order multiplied by 1.02, the ratio of the two methods' cubic forces in one shaken supercell.", "The conductivity is the lattice's alone, with three-phonon, four-phonon and natural isotope scattering, and is a mean over directions unless one is named. Relaxation times were summed over a mesh of 29,791 wavevectors, except in the three lowest branches, which our own script summed over 6,000 distinct ones that crowd towards Γ. There the three- and four-phonon rates are interpolated, with the three-phonon ones near Γ calculated on meshes two and four times as fine. For longer waves than were calculated, both are taken to fall as the square of the frequency. What the full solution of the Boltzmann equation adds to the relaxation times' result was taken from a mesh of 9,261 wavevectors, and the tunnelling between branches was added."], "known_error": "This method missed our pass mark against measurements at 300 K. For 11 impurities that give few free carriers, r²SCAN's added thermal resistivity is typically off by a factor of 1.6, either way, where the mark was 1.5. The worst three are off by 2.5 to 3, and the conductivity itself typically by 22%. Of 21 pairs of their samples that differ clearly, 15 are in the right order. A twelfth impurity gave no result. No interstitial is in that check. It's much worse for dopants that give free carriers. For five in Si, 3C-SiC and GaN, the measured added resistivity is typically four times r²SCAN's, and can be far more, probably because the carriers' own scattering is left out. So these values aren't those of a crystal with that many free carriers. The change in the force constants is cut off beyond the nearest atoms, in every method alike. Against r²SCAN's own forces for a frozen sound wave, on ten dopants, that put the bonds' part of the scattering off by about 10% in the middle of the acoustic band, and by a typical factor of 1.5 (2.7 at worst) at the lowest frequencies tested, either way. Against published calculations of 12 defects, r²SCAN's added resistivity is within 40% for nine. For three shallow dopants it's about two to four times smaller than theirs, which we haven't explained."}, "results": {"r²SCAN": {"no_result": "Set in the endless crystal, the defect's force constants in r²SCAN leave one distortion unstable, though the supercell showed no clear instability. So it lies too near an instability for harmonic scattering rates."}, "HSE06": {"mean_conductivity_at_300_K_without_free_carriers_W_per_m_K": {"pure": 517, "1e17 per cm³": 513, "1e18 per cm³": 486, "1e19 per cm³": 384, "1e20 per cm³": 194, "1e21 per cm³": 57.5}, "defects_per_cm3_that_lower_it_by": {"a tenth": 2e+18, "half": 4.8e+19}, "with_1e20_defects_per_cm3": {"fall_at_300_K_percent": 63, "added_thermal_resistivity_at_300_K_m_K_per_kW": 3.2, "conductivity_at_300_K_with_part_of_the_scattering_W_per_m_K": {"the change of the bonds alone, as if the guest had no mass": 237}, "other_conductivities_W_per_m_K": {"at 200 K": {"pure": 986, "with_defects": 257}, "at 400 K": {"pure": 344, "with_defects": 158}, "at 600 K": {"pure": 207, "with_defects": 116}, "with boundaries that limit free paths to 20 nm, at 300 K": {"pure": 39.1, "with_defects": 30.8}, "with boundaries that limit free paths to 100 nm, at 300 K": {"pure": 121, "with_defects": 67.2}, "with boundaries that limit free paths to 1000 nm, at 300 K": {"pure": 305, "with_defects": 108}}, "below_which_half_of_the_heat_is_carried_by_relaxation_times_at_300_K": {"frequency_THz": {"pure": 5.8}, "free_path_nm": {"pure": 510}}, "mean_scattering_rates_of_phonons_at_300_K_per_ns": {"2 THz": {"by_the_defects": 0.86, "by_their_bonds_alone": 0.27, "in_the_pure_crystal": 1.9}, "3 THz": {"by_the_defects": 12, "by_their_bonds_alone": 1.8, "in_the_pure_crystal": 8.5}, "4 THz": {"by_the_defects": 410, "by_their_bonds_alone": 9.5, "in_the_pure_crystal": 7.4}, "6 THz": {"by_the_defects": 72, "by_their_bonds_alone": 120, "in_the_pure_crystal": 22}, "8 THz": {"by_the_defects": 69, "by_their_bonds_alone": 82, "in_the_pure_crystal": 28}, "12 THz": {"by_the_defects": 89, "by_their_bonds_alone": 100, "in_the_pure_crystal": 91}}}, "lowest_resonance": {"frequency_THz": 4.0}, "the_guest's_neighbours": [{"to": "1 C", "distance_Å": 1.88, "stretching_constant_eV_per_Å2": 12.1}, {"to": "2 C", "distance_Å": 1.95, "stretching_constant_eV_per_Å2": 10.4}, {"to": "1 C", "distance_Å": 2.06, "stretching_constant_eV_per_Å2": 6.8}, {"to": "2 Si", "distance_Å": 2.22, "stretching_constant_eV_per_Å2": 7.8}, {"to": "1 Si", "distance_Å": 2.27, "stretching_constant_eV_per_Å2": 5.6}, {"to": "1 Si", "distance_Å": 2.32, "stretching_constant_eV_per_Å2": 5.0}, {"to": "2 Si", "distance_Å": 2.36, "stretching_constant_eV_per_Å2": 4.2}], "principal_stiffnesses_against_moving_that_atom_alone_eV_per_Å2": {"Ni": [12.1, 15.7, 19.4]}}, "PBEsol": {"no_result": "Its distortion in PBEsol is much like r²SCAN's, but turned or mirrored. So the force constants that PBEsol takes from r²SCAN don't fit its own, and no values are given."}}, "agreement": "Fewer than two methods gave a result, so there's nothing to compare.", "structure": {"host": {"cell_in_Å": {"r²SCAN": {"a": 4.354}, "HSE06": {"a": 4.344}, "PBEsol": {"a": 4.358}}, "sites_in_r²SCAN": [["Si", "4a", 0.0, 0.0, 0.0], ["C", "4c", 0.25, 0.25, 0.25]], "starting_structure": "a measured one from the Crystallography Open Database"}, "the_guest's_place_in_r²SCAN_as_fractions_of_the_cell": [0.481, 0.991, 0.019], "nearby_atoms_in_r²SCAN_in_Å_from_the_guest_with_x_along_a_and_y_in_the_plane_of_a_and_b": [["Ni", 0.0, 0.0, 0.0], ["C", -1.03, 1.23, 1.03], ["C", 1.24, -1.09, 1.05], ["C", -1.05, -1.09, -1.24], ["C", 1.2, 1.17, -1.2], ["Si", -2.22, 0.01, -0.11], ["Si", 0.11, 0.01, 2.22], ["Si", 0.08, -2.25, -0.08], ["Si", 0.09, 2.33, -0.09], ["Si", 2.35, 0.04, -0.08], ["Si", 0.08, 0.04, -2.35]]}, "notes": {"on all the methods": ["These values are for this defect alone, spread at random, with no clusters or precipitates. The higher concentrations may be far more than the crystal can dissolve.", "A charged defect comes with free carriers or with other defects that balance its charge, and their own scattering is left out, as is any heat that carriers conduct. For a shallow dopant, the free carriers can scatter more than the dopant does.", "The charge's pull on the ions is included only within the supercell. In 16 tests in r²SCAN, carrying it on to 11 Å by Coulomb's law typically raised the added resistivity by about 10% (from −4 to +21%), so it's probably a little low here, unless other charges screen that pull. The rates at the lowest frequencies typically rose by half, and at most nearly threefold, while some others fell. In 56 more tests it moved the lowest resonance by over 10% in about a tenth, and at most by a factor of two.", "Scattering by the defect's spin, or by its hopping between equivalent distortions, is left out.", "Spin–orbit coupling is left out.", "In HSE06, the added resistivity at 1e20 per cm³ changes by 6.1% without the finest mesh of wavevectors, by relaxation times.", "The pure crystal's own force constants and scattering rates were calculated once beforehand, in 93 core-hours, which the runs below leave out.", "VASP prints its BRMIX warning once in a charged cell's first, rough run, since that starts from neutral atoms' density. That one is harmless."]}, "run_times": ["r²SCAN relaxation in VASP, 5 runs (65 to 217 atoms): 842 to 6,073 s each on 32 vCPUs (AMD EPYC, Intel Xeon).", "r²SCAN relaxation in VASP (65 atoms): 278 s on 16 vCPUs (AMD EPYC).", "r²SCAN force constants in VASP, 2 runs (65 atoms): 586 to 3,686 s each on 16 vCPUs (AMD EPYC).", "the change in the force constants, and the supercell's stability, 4 runs: 1 to 2 s each on 4 vCPUs (AMD EPYC, Intel Xeon).", "r²SCAN force constants in VASP, 8 runs (217 atoms): 2,227 to 5,611 s each on 32 vCPUs (AMD EPYC, Intel Xeon).", "the T-matrix, and the Boltzmann equation in phono3py, with no result: 25 s on 16 vCPUs (AMD EPYC).", "HSE06 relaxation in VASP (65 atoms): 1,022 s on 16 vCPUs (Intel Xeon).", "HSE06 single point, with the orbitals' phases, in VASP (65 atoms): 236 s on 16 vCPUs (AMD EPYC).", "HSE06 force constants in VASP, 3 runs (65 atoms): 1,961 to 6,390 s each on 16 vCPUs (AMD EPYC, Intel Xeon).", "the T-matrix, and the Boltzmann equation in phono3py, 2 runs: 278 to 362 s each on 16 vCPUs (Intel Xeon).", "the scattering's phase shifts, for any resonances, 2 runs: 57 to 75 s each on 16 vCPUs (AMD EPYC, Intel Xeon).", "PBEsol relaxation in VASP (65 atoms): 521 s on 16 vCPUs (AMD EPYC).", "PBEsol force constants in VASP (65 atoms): 1,826 s on 16 vCPUs (AMD EPYC)."]}